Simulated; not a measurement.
{"formula": "LaIr5", "space_group": "P6/mmm", "property": "optical response and colour of a metal", "method": {"name": "r²SCAN", "program": "dft", "known_error": "In our tests on 21 metals, its reflectance near 633 nm missed the measured one by 4 percentage points in the median, but by 19 to 28 in copper, TiN and AuAl₂, and in an earlier test by 38 in VN."}, "notes": ["The spectrum is that of independent particles, without local fields or spin–orbit coupling. The free electrons' damping isn't calculated, but taken as 0.1 eV. The transitions between bands are smeared by 0.1 eV, and their lifetimes, which would smooth peaks and dips, are left out.", "A reflectance is a flat surface's at normal incidence, and the colour is that of its mirror reflection in daylight. They and ε are means over polarisations. The film is free-standing and has that mean ε, and the sunlight is AM1.5G. The sphere is far smaller than the wavelength, and a value for a range is a mean over photon energy.", "r²SCAN misplaces the f levels of La, so the transitions from or to them are unreliable.", "The lowest plasmon is taken as the first energy at which ε₁ rises through zero with an ε₂ under 2, or under 5 if that zero is sharp. The strongest peak of energy loss can lie far higher. Over 8 eV ε₁ often grazes zero, so the plasmon can be many eV wide, and another zero could have counted. Its energy hasn't been tested against measurement.", "The remaining notes are on the crystal's structure and ground state.", "A real form can lie above another if it is made at high pressure or temperature. DFT can also misrank two forms, as r²SCAN puts rutile above anatase, and hcp Co above bcc."], "caution": "The crystal's structure or ground state is in some doubt; see the notes after the results.", "values": {"unscreened_plasma_energy_of_free_electrons_eV": 5.3, "least_unscreened_plasma_energy_over_polarisations_eV": 4.63, "polarisation_of_plasmon_and_onset": "along c", "lowest_plasmon_eV": 8.24, "interband_onset_eV": null, "reflectance_percent": {"450 nm": 59, "550 nm": 65, "633 nm": 69, "650 nm": 70}, "permittivity_at_633_nm": {"ε1": -14, "ε2": 22}, "interband_ε2": {"0.5 eV": 152, "0.75 eV": 84, "1 eV": 53, "1.25 eV": 45, "1.5 eV": 35, "2 eV": 20, "3 eV": 15, "5 eV": 8.7}, "plasmonic_quality_−ε1/ε2_at_633_nm": 0.66, "colour_CIELAB": {"L*": 85, "a*": -1, "b*": 5, "C*": 5}, "sunlight_absorbed_by_an_opaque_piece_percent": 29, "daylight_through_a_10_nm_film_percent": 19, "width_of_hyperbolic_range_eV": 0.0, "absorption_of_a_small_sphere_in_water_um2_per_um3": {"400 to 700 nm": 14, "700 to 1350 nm": 3.0}, "mean_interband_ε2_from_800_to_2500_nm": 66}, "structure": {"cell": {"a": 5.353, "c": 4.303}, "sites": [["La", "1a", 0, 0, 0], ["Ir", "2c", "1/3", "2/3", 0], ["Ir", "3g", 0.5, 0, 0.5]], "relaxed_in": "r²SCAN", "starting_structure": "a measured one from the Crystallography Open Database"}, "ground_state": {"method": "r²SCAN", "program": "dft", "energy_above_hull_meV_per_atom": 81, "magnetic_order": "none"}, "notes_on_the_results": {"notes": ["The free electrons' plasma energy is 5.30 eV (4.6 across c and 6.4 along c). The plasmon is given for light polarised along c, where the crystal conducts best. With the transitions between bands, the lowest plasmon lies at 8.24 eV, where that polarisation's ε₁ rises through zero and ε₂, with the free electrons' part, is 2.7. With such a loss a zero counts only if its width is under a fifth of its energy, and this one's width is 1.03 eV.", "For light polarised along c, the ε₂ of the transitions between bands is already over 1 at 0.3 eV, the lowest energy that is looked at, so no onset is given. A clear window, in which it stays under 1 just above the plasmon, is looked for only where the plasmon lies under 5 eV.", "At 633 nm, by axis, ε is −7.1 + 22i across c and −28 + 20i along c. Depending on the polarisation, it reflects 62% across c and 82% along c, a contrast of 20 points.", "The absorption of a small sphere of it in water has no strong, clear peak between 0.5 and 5 eV, but rises to 60 μm² per μm³ by 5 eV. The sphere's plasmon needs ε₁ near −3.5 and a small ε₂.", "The remaining notes are on the crystal's structure and ground state.", "Another structure of this formula, one built by analogy with a form of LaCo₅, in space group Imma, lies 79 meV per atom below the crystal."]}, "run_times": {"this_property": ["r²SCAN single point with independent-particle optics (6 atoms, 640 k-points, 69 empty bands): 6.0 min on 4 vCPUs (AMD EPYC)."]}}